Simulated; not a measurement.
{"formula": "Ba6Bi6O17", "space_group": "Immm", "property": "Bader charges", "method": {"name": "r²SCAN, with Bader's analysis of the density", "program": "our DFT code", "known_error": "In our tests on over 100 crystals, our DFT code's and VASP's mean charges of an element differed by 0.01 e in the median, and by about 0.3 e at most, in perchlorates, where our DFT code's match a calculation with all the electrons."}, "notes": ["Sites are numbered by element in the order of the structure's list, and are given only where an element's atoms differ by 0.05 e or more.", "A Bader charge is not an oxidation state: in a salt it's usually smaller, and in an alloy it also counts how the atoms share the space.", "Our own script averages the atoms' charges, and gives any maximum of the density on a bond between two like atoms of a non-metal or metalloid to those atoms.", "Electrons between the atoms, as in an electride, count as an atom's unless the density has a maximum there.", "The values leave out spin–orbit coupling."], "caution": "The crystal's structure or ground state is in some doubt; see the notes after the results.", "structure": {"cell": {"a": 6.242, "b": 8.566, "c": 18.798}, "sites": [["Ba", "2a", 0, 0, 0], ["Ba", "2d", 0.5, 0, 0.5], ["Ba", "4i", 0, 0, 0.3208], ["Ba", "4j", 0.5, 0, 0.1612], ["Bi", "4h", 0, 0.2443, 0.5], ["Bi", "8l", 0, 0.2503, 0.1658], ["O", "2b", 0, 0.5, 0.5], ["O", "4i", 0, 0, 0.1733], ["O", "4j", 0.5, 0, 0.3397], ["O", "8k", 0.25, 0.25, 0.25], ["O", "16o", 0.2467, 0.2409, 0.0833]], "relaxed_in": "r²SCAN", "starting_structure": "a calculated one from the Materials Project"}, "values": {"mean_charges_e": {"Ba": 1.6, "Bi": 2.08, "O": -1.3}, "charges_of_unlike_sites_e": {"Bi1": 1.77, "Bi2": 2.23, "O1": -1.3, "O2": -1.28, "O3": -1.26, "O4": -1.3, "O5": -1.31}, "mean_basin_volumes_Å3": {"Ba": 25.0, "Bi": 16.2, "O": 15.0}}, "ground_state": {"method": "r²SCAN", "program": "our DFT code", "energy_above_hull_meV_per_atom": 60, "magnetic_order": "none"}, "notes_on_the_results": {"notes": ["The remaining notes are on the crystal's structure and ground state.", "By the formula's charges, its Bi has a partly filled s shell, so in the real crystal those ions may split into two valences and open a gap. In our tests BaBiO₃, SrBiO₃ and BiO₂ were metals with one Bi site, but had gaps in lower forms with two."]}, "run_times": {"this_property": ["Our DFT code, r²SCAN single point with Bader charges (29 atoms, 200 k-points): 29 s on 16 vCPUs (AMD EPYC)."]}}